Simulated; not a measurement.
{"formula": "HfTi4In", "space_group": "Cmmm", "property": "magnetic ground state among collinear orders", "method": {"name": "r²SCAN", "program": "dft", "known_error": "On metals with no moment on V to Ni or in an f shell in our tests, it told rightly whether a magnet has a net moment or is an antiferromagnet in 4 of 7, gave moments to 7 of 18 that have no magnetic order, and made weak magnets' moments several times too large. Its competing phases and elements may have used any of our builds. Put on one zero, their energies agreed within 0.13 meV per atom in nine of ten, but about one magnetic run in fifty ended in another state."}, "notes": ["The moments are spins alone, and a site's is that within a sphere whose radius is about 0.4 of its atom's shortest bond.", "A label such as Ti1 counts that element's sites, in the structure's order.", "The values with spin–orbit coupling rest on a further run, with no atom moved and the spins started along c. All the others leave it out.", "r²SCAN can give a metal moments that are too large, or that the real one lacks, and can choose the wrong order."], "caution": "Some of these results are doubtful; see the notes after them.", "values": {"magnetic_order": "antiferromagnetic", "kind_of_order_is_decided_in_this_method": true, "net_moment_μB_per_formula_unit": 0.0, "site_moments_μB": {"Ti1": [0.52, -0.52], "Ti2": [0.63, -0.63]}, "with_spin_orbit": {"sizes_of_spin_moments_μB": {"Ti": {"from": 0.52, "to": 0.63}}}, "without_it_on_the_same_k_points": {"sizes_of_spin_moments_μB": {"Ti": {"from": 0.52, "to": 0.63}}}, "list_of_orders": [{"order": "the ground state's order (spins opposed in all of the Ti1–Ti1 pairs at 2.82 Å)", "energy_meV_per_magnetic_atom": -14.5}, {"order": "no moments", "energy_meV_per_magnetic_atom": 0}]}, "structure": {"cell": {"a": 4.371, "b": 12.205, "c": 4.227}, "sites": [["Hf", "2a", 0, 0, 0], ["Ti", "4i", 0, 0.3232, 0], ["Ti", "4j", 0, 0.171, 0.5], ["In", "2c", 0.5, 0, 0.5]], "relaxed_in": "r²SCAN", "starting_structure": "a calculated one from the Alexandria database"}, "ground_state": {"method": "r²SCAN", "program": "dft", "energy_above_hull_meV_per_atom": 45}, "notes_on_the_results": {"notes": ["By their coarse meshes of k-points, the list's energies can be several meV off.", "The crystal's relaxation began in space group C2/m with 6 atoms in the primitive cell, and ended within 0.03 Å of the higher symmetry of space group Cmmm.", "Spins are opposed in all of the Ti1–Ti1 pairs at 2.82 Å and in all of the Ti2–Ti2 pairs at 2.91 Å.", "This is the lowest state found from 28 collinear starts. The list's distances and energies, per Ti, are from rougher runs with fewer k-points, on one structure close to the final one. With the two compared states relaxed and with the full k-points, this state lies 46 meV per Ti below parallel spins.", "This order's structure is far from that of the state with which it's compared, and no relaxation from it ended with parallel spins, so their difference needn't be a coupling of the spins."]}}